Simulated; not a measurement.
{"formula": "Ni5Ge3", "space_group": "C2/c", "property": "phonon-limited electrical resistivity", "method": {"name": "Harmonic phonons and their coupling to the electrons by linear response in PBEsol, without spin–orbit coupling, and then the Boltzmann equation, whose result our own script scales to the converged plasma energy", "program": "dft", "known_error": "In our tests on 16 compounds, which were without spin–orbit coupling, it gave 0.45 to 1.6 times the measured resistivities, and typically 0.75 times."}, "notes": ["The mesh of phonons stands for a supercell 12 Å wide. The electrons' smearing of 0.4 eV, with which the phonons were calculated, can hide a weak charge-density wave. For the sums over the Fermi surface, the phonons and their coupling were interpolated onto a much denser mesh.", "The resistivity that is given without an axis is the inverse of the conductivity's mean over directions, the mean free path is a mean too, and the plasma energy a root mean square.", "In our tests on 19 superconductors, which were without spin–orbit coupling, λ in PBEsol missed the value inferred from experiment by a factor of 1.4 on average.", "It's in PBEsol since the DFT code's linear response in r²SCAN could have outlasted the time that we give a run."], "caution": "Some of these results are doubtful; see the notes after them.", "structure": {"cell": {"a": 10.726, "b": 6.675, "c": 6.307, "beta": 120.93}, "sites": [["Ni", "4c", 0.25, 0.25, 0], ["Ni", "8f", 0.0729, 0.2437, 0.1455], ["Ni", "8f", 0.174, 0.4136, 0.5859], ["Ge", "4e", 0, 0.6033, 0.25], ["Ge", "8f", 0.1509, 0.0663, 0.5488]], "relaxed_in": "r²SCAN", "starting_structure": "a calculated one from the Materials Project"}, "values": {"resistivity_300K_microohm_cm": 35, "principal_resistivity_300K_microohm_cm": [32, 32, 44], "directions_of_principal_resistivity": ["along b", "at 44° to c", "at 13° to a"], "resistivity_rise_300K_percent_per_K": 0.36, "resistivity_77K_microohm_cm": 6.1, "resistivity_of_8nm_wire_along_best_of_three_axes_300K_microohm_cm": 46, "current_weighted_mean_free_path_300K_nm": 4.2, "drude_lifetime_300K_fs": 11, "electronic_thermal_conductivity_by_wiedemann_franz_300K_W_per_m_K": 21, "plasma_energy_eV": 3.5, "principal_plasma_energy_eV": [3.1, 3.7, 3.7], "directions_of_principal_plasma_energy": ["at 10° to a", "along b", "at 41° to c"], "root_mean_square_fermi_speed_1e6_m_per_s": 0.3, "states_of_both_spins_at_fermi_level_per_eV_per_atom": 0.62, "electron_phonon_coupling_lambda": 0.36, "transport_electron_phonon_coupling": 0.39, "phonon_energy_below_which_half_of_the_transport_coupling_lies_meV": 14, "phonon_energy_below_which_half_of_the_resistivity_at_77K_lies_meV": 10}, "ground_state": {"method": "r²SCAN", "program": "dft", "energy_above_hull_meV_per_atom": 0, "magnetic_order": "none"}, "notes_on_the_results": {"notes": ["The values aren't for the structure given, but for the one to which it relaxes again in PBEsol, where its volume is 1.0% smaller.", "The density of states is averaged over much less than 0.1 eV, and a mean over that range differs from it.", "In μΩ cm, the resistivity is 1207 times the transport coupling, λ_tr, over the square of the plasma energy in eV, times 0.96 for how fully 300 K excites the phonons, and times 0.96 for the rest: the current favours the states that scatter least, and the bands change within kT of the Fermi level. The rise with temperature and the value at 77 K are by Ziman's formula, which at 77 K lay 10 to 80% above the full Boltzmann equation in our tests.", "The wire is a square one along b, the best of three directions at right angles, whose walls scatter every electron diffusely. Wires in other directions may differ: in our two tests on cubic metals, they gave up to 7% more in NiAl, and about twice as much in ReO₃.", "The mean free path isn't scaled to the converged plasma energy, and its convergence with the mesh for the Fermi surface wasn't checked. With an eighth of the points on the mesh for the Fermi surface, the resistivity comes out 2% higher, and changes by up to 4% along single directions, and the wire's differs by 3%. The full mesh's density of states is within 3% of the converged one. The phonons' own mesh wasn't refined. The phonons were calculated directly at none of the wavevectors that would double the primitive cell, so an instability there could be missed.", "The remaining notes are on the crystal's structure and ground state.", "The crystal's relaxation began in space group C2 with 16 atoms in the primitive cell, and ended within 0.03 Å of the higher symmetry of space group C2/c."]}, "run_times": {"this_property": ["PBEsol single point (16 atoms, 48 k-points): 13 s on 4 vCPUs (AMD EPYC).", "PBEsol single point (16 atoms, 480 k-points): 21 s on 16 vCPUs (AMD EPYC).", "PBEsol relaxation (16 atoms, 192 k-points, 5 steps): 18 s on 16 vCPUs (AMD EPYC).", "PBEsol DFPT electron–phonon coupling with its ground state, Boltzmann resistivity and Eliashberg equations (16 atoms, 243 k-points, 9-point q-mesh, 4,608-point fine k- and q-mesh): 12 h on 60 vCPUs (Intel Xeon).", "Together these used 702 vCPU-hours."]}}